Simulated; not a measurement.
{"formula": "Nd3Ni6Si2", "space_group": "Im-3m", "property": "orbital make-up of the electronic states", "method": {"name": "r²SCAN, with Löwdin's projections of the states", "program": "our DFT code", "known_error": "In our tests on 61 crystals, our DFT code and VASP agreed within 0.05 eV on a centre and 1 point on a share nine times in ten, but another choice of orbitals often changes a share by 10 to 60% of itself, and typically moves a centre by 0.1 eV, or by 0.3 for an early metal's d and 0.7 for a metal's p."}, "notes": ["Our DFT code projects the states on free atoms' orbitals, made orthogonal by Löwdin's method, and our own script averages over energy, so counts and shares are approximate.", "A shell's centre is the mean energy of the middle 80% of its filled states, over all its element's atoms, and its marks are the means around their 10% and 90% points. Its count includes its share of the bonds, so a formally empty shell has one too.", "Energies are from the Fermi level, and states are counted down to −12 eV, or −17 for Nd 5d and Si 3p. A shell may have gaps between its marks, so its centre is a mean and needn't be a level. Weight in a distant band can pull a mark far out, and the centre too.", "Densities of states are of both spins, and are converged to about 5%, except beside narrow peaks and in dips. Those at the Fermi level are averaged over about 0.1 eV, so beside a steep edge they take in its tail.", "The rest of the states lies in shells that aren't named, such as most elements' outer s, or in no orbital, as between the atoms. Most metals' empty p shells aren't projected on, so their neighbours' counts and shares take in part of that weight.", "The d shell of Nd is wide enough to take in part of the neighbours' states, so its weight in the filled states and at the Fermi level can be too high.", "The remaining notes are on the crystal's structure and ground state.", "Nd is calculated as trivalent, with its 4f electrons held in the core, so their moment and levels are left out. Its PAW file is pslibrary's, regenerated with an added f projector that was set by agreement with VASP."], "values": {"filled_shells": {"Nd 5d": {"electrons_per_atom": 2.5, "centre_eV": -2.52, "lower_mark_eV": -6.0, "upper_mark_eV": -0.4}, "Ni 3d": {"electrons_per_atom": 8.9, "centre_eV": -2.05, "lower_mark_eV": -3.4, "upper_mark_eV": -1.0}, "Si 3p": {"electrons_per_atom": 3.1, "centre_eV": -3.47, "lower_mark_eV": -5.5, "upper_mark_eV": -0.6}}, "states_at_the_fermi_level_per_eV_per_atom": 0.38, "mean_states_per_eV_per_atom_in_ranges_from_the_fermi_level": {"−1.5 to 0 eV": 1.28, "−0.3 to 0 eV": 0.56, "0 to 0.3 eV": 1.05, "0 to 1.5 eV": 0.53}, "shares_at_the_fermi_level_percent": {"Ni 3d": 59, "Nd 5d": 18, "Si 3p": 16, "the rest": 7}, "states_at_the_fermi_level_per_eV_per_atom_of_its_element": {"Nd 5d": 0.25, "Ni 3d": 0.41, "Si 3p": 0.34}}, "structure": {"cell": {"a": 8.892}, "sites": [["Nd", "12e", 0.2869, 0, 0], ["Ni", "24h", 0, 0.3293, 0.3293], ["Si", "8c", 0.25, 0.25, 0.25]], "relaxed_in": "r²SCAN", "starting_structure": "a calculated one from the Materials Project"}, "ground_state": {"method": "r²SCAN", "program": "our DFT code", "energy_above_hull_meV_per_atom": 33, "magnetic_order_without_4f_moments": "none"}, "notes_on_the_results": {"notes": ["Within 1.5 eV of the Fermi level the density of states, per eV and atom and averaged over about 0.1 eV, is highest (3.11) at −1.40 eV. It stays above half of that from −2.68 to −1.07 eV, which reaches beyond those 1.5 eV. Within 1.5 eV of the Fermi level it is lowest (0.18) at +1.00 eV."]}, "run_times": {"this_property": ["Our DFT code, r²SCAN single point with density of states (22 atoms, 6×6×6 k-mesh, 11×11×11 k-mesh for the density of states): 35 s on 16 vCPUs (AMD EPYC)."]}}